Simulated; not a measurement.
{"formula": "TaSe2", "space_group": "P6_3mc", "property": "orbital make-up of the electronic states", "method": {"name": "r²SCAN+rVV10, with Löwdin's projections of the states", "program": "our DFT code", "known_error": "In our tests on 61 crystals, our DFT code and VASP agreed within 0.05 eV on a centre and 1 point on a share nine times in ten, but another choice of orbitals often changes a share by 10 to 60% of itself, and typically moves a centre by 0.1 eV, or by 0.3 for an early metal's d and 0.7 for a metal's p."}, "notes": ["Our DFT code projects the states on free atoms' orbitals, made orthogonal by Löwdin's method, and our own script averages over energy, so counts and shares are approximate.", "A shell's centre is the mean energy of the middle 80% of its filled states, over all its element's atoms, and its marks are the means around their 10% and 90% points. Its count includes its share of the bonds, so a formally empty shell has one too.", "Energies are from the Fermi level, and states are counted down to −17 eV. A shell may have gaps between its marks, so its centre is a mean and needn't be a level. Weight in a distant band can pull a mark far out, and the centre too.", "Densities of states are of both spins, and are converged to about 5%, except beside narrow peaks and in dips. Those at the Fermi level are averaged over about 0.1 eV, so beside a steep edge they take in its tail.", "The rest of the states lies in shells that aren't named, such as most elements' outer s, or in no orbital, as between the atoms. Most metals' empty p shells aren't projected on, so their neighbours' counts and shares take in part of that weight.", "These states are calculated without spin–orbit coupling, which would split Se 4p and Ta 5d.", "The remaining notes are on the crystal's structure and ground state.", "The magnetic orders were compared without spin–orbit coupling, which is strong on Ta, and can change which is lowest."], "caution": "The crystal's structure or ground state is in some doubt; see the notes after the results.", "structure": {"cell": {"a": 3.455, "c": 25.879}, "sites": [["Ta", "2b", "1/3", "2/3", 0], ["Ta", "2b", "1/3", "2/3", 0.2493], ["Se", "2a", 0, 0, 0.0642], ["Se", "2a", 0, 0, 0.4355], ["Se", "2b", "1/3", "2/3", 0.685], ["Se", "2b", "1/3", "2/3", 0.8136]], "relaxed_in": "r²SCAN+rVV10", "starting_structure": "a calculated one from the Materials Project"}, "values": {"filled_shells": {"Ta 5d": {"electrons_per_atom": 3.9, "centre_eV": null, "lower_mark_eV": null, "upper_mark_eV": -0.5}, "Se 4p": {"electrons_per_atom": 4.3, "centre_eV": -3.19, "lower_mark_eV": -5.4, "upper_mark_eV": -1.3}}, "states_at_the_fermi_level_per_eV_per_atom": 0.45, "mean_states_per_eV_per_atom_in_ranges_from_the_fermi_level": {"−1.5 to 0 eV": 0.45, "−0.3 to 0 eV": 0.31, "0 to 0.3 eV": 0.53, "0 to 1.5 eV": 0.22}, "shares_at_the_fermi_level_percent": {"Ta 5d": 73, "Se 4p": 20, "the rest": 7}, "states_at_the_fermi_level_per_eV_per_atom_of_its_element": {"Ta 5d": 0.98, "Se 4p": 0.14}}, "ground_state": {"method": "r²SCAN+rVV10", "program": "our DFT code", "energy_above_hull_meV_per_atom": 0, "magnetic_order": "ferromagnetic", "kind_of_order_is_decided_in_this_method": false}, "notes_on_the_results": {"notes": ["Part of Ta 5d lies far down, among the s bands, which pull its lower mark down to −8.8 eV, and can pull its centre too, which comes out at −3.05 eV, so neither is given as a value.", "Within 1.5 eV of the Fermi level the density of states, per eV and atom and averaged over about 0.1 eV, is highest (1.00) at the lower end of that range. Within 1.5 eV of the Fermi level it is lowest (0.011) at the upper end of that range.", "The remaining notes are on the crystal's structure and ground state.", "The magnetic order is undecided, since the lowest states are too close to rank with confidence. DFT often gives a metal weak moments that the real one lacks, so this one's may not be real.", "Spin–orbit coupling takes the ground state's density of states at the Fermi level from 0.45 to 0.61 per eV per atom. So large a change may come from a sharp peak, and is then unreliable.", "Spin–orbit coupling takes the ground state's largest spin moment from 0.41 to 0.27 μB."]}, "run_times": {"this_property": ["Our DFT code, r²SCAN+rVV10 single point with density of states (12 atoms, 432 k-points, 1,452-point k-mesh for the density of states, spin-polarised): 1.8 min on 16 vCPUs (AMD EPYC)."]}}